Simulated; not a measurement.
{"formula": "Zn(BH4)2", "space_group": "I4_122", "property": "effective masses", "method": {"name": "r²SCAN without spin–orbit coupling or phonons, as the bare bands' conductivity masses, averaged over each edge's carriers at 300 K", "program": "The DFT code and BoltzTraP2 26.3.1", "known_error": "In our tests against HSE06 with spin–orbit coupling, r²SCAN's mean masses were 8% off for the electrons of 12 semiconductors and 13% off for the holes of nine, which were mostly too light."}, "notes": ["A carrier's mass is the harmonic mean over directions.", "The distance to the next band is the least at one k-point, among the states within 0.1 eV of the edge.", "Coordinates of k are in the reciprocal axes of the conventional cell.", "The remaining notes are on the crystal's structure and ground state.", "The gap in r²SCAN is typically 20 to 30% too narrow, by our tests."], "caution": "The crystal's structure or ground state is in some doubt; see the notes after the results.", "structure": {"cell": {"a": 6.863, "c": 12.187}, "sites": [["Zn", "4a", 0, 0, 0], ["B", "8f", 0.9356, 0.25, 0.125], ["H", "16g", 0.0474, 0.2479, 0.2044], ["H", "16g", 0.1085, 0.6673, 0.3874]], "relaxed_in": "r²SCAN", "starting_structure": "a calculated one from the Materials Project"}, "values": {"electron_mass_mₑ": 0.65, "electron_masses_by_direction_mₑ": {"in the ab plane": 1.0, "along c": 0.37}, "electron_density_of_states_mass_mₑ": 0.72, "effective_density_of_conduction_states_at_300_K_per_cm3": 1.5e+19, "conduction_bottom_at": "Γ", "distance_to_the_next_conduction_band_eV": 1.22, "hole_mass_mₑ": 1.5, "hole_masses_by_direction_mₑ": {"in the ab plane": 1.5, "along c": 1.5}, "hole_density_of_states_mass_mₑ": 1.4, "effective_density_of_valence_states_at_300_K_per_cm3": 4.3e+19, "valence_top_at": "zone-boundary point k = (0, 0, 1)", "distance_to_the_next_valence_band_eV": 0.69}, "ground_state": {"method": "r²SCAN", "program": "dft", "energy_above_hull_meV_per_atom": 6, "magnetic_order": "none"}, "notes_on_the_results": {"notes": ["The remaining notes are on the crystal's structure and ground state.", "Learned potentials relaxed some other structures of this formula and put them higher, and DFT didn't calculate them, so one may still be lower."]}, "run_times": {"this_property": ["r²SCAN single point with band energies (22 atoms, 32 k-points, bands at 27 k-points): 9 s on 4 vCPUs (AMD EPYC).", "r²SCAN single point with band energies, 5 runs (22 atoms, 32 k-points): from 6 s (bands at 130 k-points) to 33 s (bands at 320 k-points) on 16 vCPUs, summing to 86 s.", "BoltzTraP2, band interpolation and Boltzmann transport (22 atoms, 3 bands, 311 irreducible k-points): 10 s on 4 vCPUs (Intel Xeon).", "Together these used 24 vCPU-minutes."]}}